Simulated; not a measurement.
{"formula": "GaP", "crystal": "GaP", "space_group": "F-43m", "property": "how much a point defect lowers the lattice thermal conductivity", "of": {"defect": "Ge on P's site", "site": "4c (0.25, 0.25, 0.25)", "charge": 0, "unpaired_electrons": 1, "masses_amu": {"Ge": 72.6, "P": 31.0}, "1e20_per_cm3_as_percent_of_the_atoms": 0.2}, "method": {"programs": "VASP 6.6.1, with our own scripts for the relaxations and force constants", "steps": ["The defect's spin and starting structure were taken from a separate search of ours in VASP, among several structures. By that search's energies in r²SCAN, set against HSE06's band edges, this is its stable charge for Fermi levels from 0 to 0.26 eV above the valence-band top, in a gap of 2.26 eV.", "The aim was to relax it in r²SCAN in supercells of 64 and 216 sites, and in HSE06 and PBEsol in 64, and to take its force constants from moving the nearby atoms by ±0.02 Å, for its scattering of phonons. The runs have a cutoff of 420 eV and one k-point, away from Γ, but for r²SCAN's relaxation in the small supercell, which has 4 symmetric ones."], "sites_in_the_supercells": {"small": 64, "large": 216}}, "no_result": "Relaxed in r²SCAN, in the small supercell with 4 symmetric k-points, its highest filled level lies only 0.05 eV below the lowest empty one of that spin. Its vibrations would then mix those levels, which force constants don't describe.", "structure": {"host": {"cell_in_Å": {"r²SCAN": {"a": 5.467}, "HSE06": {"a": 5.463}, "PBEsol": {"a": 5.474}}, "sites_in_r²SCAN": [["Ga", "4a", 0.0, 0.0, 0.0], ["P", "4c", 0.25, 0.25, 0.25]], "starting_structure": "a measured one from the Crystallography Open Database"}}, "run_times": ["r²SCAN relaxation in VASP (64 atoms): 542 s on 32 vCPUs (AMD EPYC)."]}